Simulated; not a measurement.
{"formula": "Ti2CuZn5", "space_group": "I4/mmm", "property": "relaxed structure and formation energy", "method": {"name": "r²SCAN", "program": "dft", "known_error": "On alloys and other crystals with few anions or none in our tests, it missed measured formation enthalpies by 0.05 eV per atom and volumes by 1.5% on average. Its competing phases and elements may have used any of our builds. Put on one zero, their energies agreed within 0.13 meV per atom in nine of ten, but about one magnetic run in fifty ended in another state."}, "notes": ["A learned potential took the relaxation's first steps, and DFT finished it. No distortion of lower symmetry was looked for, except any that an order of spins or orbitals brings, so the crystal may be unstable against one.", "The hull is built from a list of measured and predicted phases of these elements, in the same method. Most of those were relaxed by a learned potential and then loosely by DFT, which in a few left the potential's cell as it was.", "In our tests the cohesive energies of 22 transition metals missed by 0.4 eV per atom on average, and a compound carries its elements' errors in proportion.", "The states at the Fermi level are averaged over about 0.1 eV.", "A label such as Zn1 counts that element's sites, in the structure's order.", "The formation energy is relative to ω-Ti (lower in r²SCAN than its usual form), fcc Cu and hcp Zn.", "Our list of phases has no other structure of this formula, so none was compared.", "r²SCAN can give a metal moments that are too large, or that the real one lacks, and can choose the wrong order."], "caution": "Some of these results are doubtful; see the notes after them.", "structure": {"cell": {"a": 3.975, "c": 14.394}, "sites": [["Ti", "4e", 0, 0, 0.2489], ["Cu", "2a", 0, 0, 0], ["Zn", "2b", 0, 0, 0.5], ["Zn", "8g", 0, 0.5, 0.1151]], "relaxed_in": "r²SCAN", "before_relaxation": {"source": "a calculated one from the Alexandria database", "space_group": "I4/mmm", "cell": {"a": 3.961, "c": 14.976}, "sites": [["Ti", "4e", 0, 0, 0.2468], ["Cu", "2a", 0, 0, 0], ["Zn", "2b", 0, 0, 0.5], ["Zn", "8g", 0, 0.5, 0.1185]]}}, "values": {"formation_energy_eV_per_atom": -0.194, "energy_above_hull_meV_per_atom": 51, "cohesive_energy_eV_per_atom": 2.77, "band_gap_eV": 0.0, "states_at_fermi_level_per_eV_per_atom": 0.35, "unenhanced_sommerfeld_coefficient_mJ_per_K2_per_mol_of_atoms": 0.82, "density_g_per_cm3": 7.1, "volume_Å3_per_atom": 14.21, "magnetic_order": "ferromagnetic", "kind_of_order_is_decided_in_this_method": false, "net_moment_μB_per_formula_unit": 1.99, "dimensions_of_bonding": 3, "is_polar": false, "nearest_neighbours_Å": {"Cu–Zn": 2.59, "Zn–Zn": 2.59, "Ti–Zn": 2.77}, "neighbours": {"Ti": "8 Zn (4 at 2.77 and 4 at 2.79 Å) and 4 Ti at 2.81 Å [cuboctahedron]", "Cu": "12 Zn (8 at 2.59 and 4 at 2.81 Å) [cuboctahedron]", "Zn1": "8 Zn at 2.59 Å and 4 Cu at 2.81 Å [cuboctahedron]", "Zn2": "2 Cu at 2.59 Å, 6 Zn (2 at 2.59 and 4 at 2.81 Å) and 4 Ti (2 at 2.77 and 2 at 2.79 Å) [cuboctahedron]"}, "shortest_distances_of_other_pairs_Å": {"Ti–Cu": 3.58, "Cu–Cu": 3.97}, "lowest_mixture_of_other_formulas": [{"formula": "TiZn2", "space_group": "P6_3/mmc", "share_of_atoms": 0.75, "formation_energy_eV_per_atom": -0.29, "structure_is_from": "the Materials Project"}, {"formula": "Cu5Zn8", "space_group": "I-43m", "share_of_atoms": 0.171, "formation_energy_eV_per_atom": -0.126, "structure_is_from": "the Materials Project"}, {"formula": "Cu3Zn", "space_group": "Pm-3m", "share_of_atoms": 0.079, "formation_energy_eV_per_atom": -0.076, "structure_is_by_analogy": true}], "energy_above_that_mixture_meV_per_atom": 51}, "notes_on_the_results": {"notes": ["The magnetic order is undecided, since the lowest states are too close to rank with confidence."]}, "run_times": {"relaxation_and_ground_state": ["The learned potential PET-MAD, first guess at the structure, which DFT may not use (8 atoms): 12 s on 4 vCPUs (AMD EPYC).", "r²SCAN single point, 9 runs: from 7 s (8 atoms, 400 k-points, light settings) to 25 s (8 atoms, 800 k-points, spin-polarised) on 4 vCPUs (AMD EPYC), summing to 2.3 min.", "r²SCAN single point, 9 runs (spin-polarised): from 12 s (16 atoms, 200 k-points, light settings) to 86 s (32 atoms, 288 k-points) on 16 vCPUs (AMD EPYC), summing to 4.7 min.", "r²SCAN relaxation, 4 runs (spin-polarised): from 12 s (8 atoms, 400 k-points, 4 steps) to 1.7 min (32 atoms, 288 k-points, 5 steps) on 16 vCPUs (AMD EPYC), summing to 4.2 min.", "r²SCAN single point (16 atoms, 196 k-points, spin-polarised, light settings): 2.4 min on 4 vCPUs (AMD EPYC).", "r²SCAN single point with band energies (8 atoms, 1,152 k-points, bands at 172 k-points, spin-polarised): 18 s on 16 vCPUs (AMD EPYC).", "Together these used 2.8 vCPU-hours."]}}